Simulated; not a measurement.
{"title": "He dissolved in Al, between its sites and at its vacancies", "series": ["He in elemental metals, at vacancies", "He in elemental metals, between the sites", "Light impurities in Al, at vacancies", "Light impurities in Al, between the sites"], "method": "Plane-wave PAW DFT in VASP 6.6.1, in a neutral periodic cell of the ideal crystal, of fixed size, with no spin–orbit coupling. The supercells have no spin, though PBEsol tested the guest's main structures for a moment. The learned potentials PET-MAD-S 1.6 and PET-OMAD-S 1.0 proposed structures and shaped the optimiser's steps, and give none of the values. r²SCAN relaxed them with quicker settings: a coarse 2×2×2 k-mesh, a smearing of 0.2 eV, a cutoff of 400 eV, and softer PAW datasets, some with fewer semicore shells. Those also gave the guest's force constants, by central differences with the host held still. Its final energies are single points at 500 eV, with the recommended or harder datasets, on a 5×5×5 mesh in the coarse mesh's density (Harris's energy), extrapolated from a smearing of 0.1 eV to none. For those each structure was given any symmetry that it had within 0.1 Å, and stretched to those datasets' lattice, which was relaxed at 800 eV. r²SCAN+rVV10, PBEsol and RPBE gave single points at those structures on the coarse mesh, stretched to each one's own lattice (for r²SCAN+rVV10 only to first order, by the pressure), and take r²SCAN's correction for the mesh and its force constants. Each relaxed its own gases and elements.", "search": "Each potential relaxed the guest from starts all over the crystal and within 2.8 Å of each vacancy, and shook the lowest forms. r²SCAN screened the unlike low ones by single points, and relaxed the likeliest. A lower form can be missed, and the guest meets no other defect or guest. Twenty random cases were searched again, harder and from another seed but with the same potentials. They gave no lower interstitial, and one trap that was 0.04 eV lower. ", "definitions": "A solution energy is that of putting one guest atom in the crystal, in the lowest form found, and is positive where that costs energy. It's static unless it has the zero-point energies, of the guest and the gas alone. At a vacancy the guest may take the empty site or lie beside it, and the removed atom joins the host. A binding energy is that gained when an interstitial guest meets a vacancy that is already there. A solubility is the guests per host atom in equilibrium with 1 bar of each named gas, for an ideal gas and guests that don't meet. Above about −2 it only says how far the guest's activity must fall for the solution to be dilute, and any compound that the guest forms with the host would cap it. Values at a temperature count the guest's own harmonic vibrations and its equivalent places, but not the host's vibrations, expansion, melting or changes of phase, which can be worth a decade or two. A relaxation volume is the defect's swelling of the crystal at a fixed shape: the rise in the cell's pressure times its volume, over the bulk modulus for an even scaling of the perfect crystal. A free crystal's can differ much where the crystal is anisotropic or its atoms shift under pressure, and a small one even in sign. The strain energy is roughly what the even swelling would release, and hasn't been taken off.", "known_errors": "The main method was set against measurements of helium in metals, few of which are the metals of chips: 3 vacancies' binding or dissociation energies were off by 18% on average (0.52 eV, at worst 0.86, and 3 too high), and their changes between hosts by 21%, with the right sign in 3 of the 3 large ones. That had too few cases for a verdict. Any other quantity here is unchecked. In tests, a still finer mesh moved solution and binding energies by up to 0.07 eV (6%) in eight cases, harder datasets at 600 eV by up to 0.04 eV (1%) in six, and a self-consistent density moved five solution energies by up to 0.03 eV (1%). Seventeen metals' vacancies were within 3% of a second program's. The fine mesh's own correction can be 0.6 eV (20 to 60%), so the other methods, which borrow it, aren't wholly independent. The cell's size wasn't tested. Relaxation volumes come from the coarse mesh, and were up to 12% off for five interstitials, and probably about 20% for copper's vacancy, though one doubtful test gave 50%.", "host": {"name": "Al", "structure": "face-centred cubic", "space_group": "Fm-3m (225)", "r²SCAN lattice constants, Å": [3.986, 3.986, 3.986], "r²SCAN bulk modulus, under a uniform stretch with no relaxation, GPa": 94, "supercell": "108 sites, about 12 Å or more from their images"}, "forms": {"as an interstitial": {"solution energy, eV": {"from He gas": {"static": {"r²SCAN": 3.83, "r²SCAN+rVV10": 3.81, "PBEsol": 3.37, "RPBE": 3.62}, "with zero-point energies": {"r²SCAN": 3.92, "r²SCAN+rVV10": 3.89, "PBEsol": 3.46, "RPBE": 3.71}}}, "agreement": "r²SCAN, r²SCAN+rVV10, PBEsol and RPBE put the static solution energy from He gas from 3.37 to 3.83 eV, a spread of 12% of r²SCAN's value.", "log₁₀ of the solubility in this form": {"under He": {"100 °C": {"r²SCAN": -58.2, "r²SCAN+rVV10": -58.0, "PBEsol": -52.2, "RPBE": -55.3}, "400 °C": {"r²SCAN": -34.7, "r²SCAN+rVV10": -34.6, "PBEsol": -31.5, "RPBE": -33.1}, "800 °C": {"r²SCAN": -23.8, "r²SCAN+rVV10": -23.7, "PBEsol": -21.8, "RPBE": -22.7}}}, "r²SCAN's lowest form": {"form": "The guest lies 1.99 Å from the nearest site, which is one of Al.", "guest's nearest atoms' distances, Å": {"Al": [2.19, 2.19, 2.19, 2.19, 2.19, 2.19]}, "guest's Bader charge, e": -0.27, "guest's Bader volume, Å³": 5.0, "quanta of the guest's vibrations, meV": [55, 55, 55], "relaxation volume, Å³": 10.6, "strain energy of the fixed cell, eV": 0.02, "atoms around the guest (x y z from it, Å)": "Al 0.00 -2.19 0.00; Al -2.19 0.00 0.00; Al 0.00 0.00 -2.19; Al 0.00 0.00 2.19; Al 2.19 0.00 0.00; Al 0.00 2.19 0.00; Al -1.98 -1.98 -1.98; Al -1.98 -1.98 1.98; Al 1.98 -1.98 -1.98; Al 1.98 -1.98 1.98; Al -1.98 1.98 -1.98; Al -1.98 1.98 1.98; Al 1.98 1.98 -1.98; Al 1.98 1.98 1.98"}, "other low forms": [{"static energy over that form, eV": {"r²SCAN": 0.09, "r²SCAN+rVV10": 0.11, "PBEsol": 0.17, "RPBE": 0.07}, "in r²SCAN": {"form": "The guest lies 1.72 Å from the nearest site, which is one of Al.", "guest's nearest atoms' distances, Å": {"Al": [2.13, 2.13, 2.13, 2.13]}, "guest's Bader charge, e": -0.2, "guest's Bader volume, Å³": 5.5, "quanta of the guest's vibrations, meV": [40, 40, 40], "relaxation volume, Å³": 14.5, "strain energy of the fixed cell, eV": 0.04, "atoms around the guest (x y z from it, Å)": "Al -1.23 -1.23 1.23; Al 1.23 -1.23 -1.23; Al -1.23 1.23 -1.23; Al 1.23 1.23 1.23; Al -0.98 -2.96 -0.98; Al 0.98 -2.96 0.98; Al -2.96 -0.98 -0.98; Al -0.98 -0.98 -2.96; Al 0.98 -0.98 2.96; Al 2.96 -0.98 0.98; Al -2.96 0.98 0.98; Al -0.98 0.98 2.96; Al 0.98 0.98 -2.96; Al 2.96 0.98 -0.98; Al -0.98 2.96 0.98; Al 0.98 2.96 -0.98"}}]}, "at a vacancy": {"lone vacancy's formation energy, eV": {"r²SCAN": 0.78, "r²SCAN+rVV10": 0.83, "PBEsol": 0.73, "RPBE": 0.58}, "solution energy, with the making of the vacancy, eV": {"from He gas": {"static": {"r²SCAN": 1.92, "r²SCAN+rVV10": 1.93, "PBEsol": 1.71, "RPBE": 1.72}, "with zero-point energies": {"r²SCAN": 1.99, "r²SCAN+rVV10": 2.01, "PBEsol": 1.78, "RPBE": 1.79}}}, "binding energy, eV": {"static": {"r²SCAN": 2.7, "r²SCAN+rVV10": 2.71, "PBEsol": 2.4, "RPBE": 2.48}, "with zero-point energies": {"r²SCAN": 2.71, "r²SCAN+rVV10": 2.72, "PBEsol": 2.41, "RPBE": 2.49}}, "agreement": "r²SCAN, r²SCAN+rVV10, PBEsol and RPBE put the static binding energy from 2.40 to 2.71 eV, a spread of 11% of r²SCAN's value.", "log₁₀ of the vacancies per host atom that would trap half of the guests": {"100 °C": {"r²SCAN": -36.6, "r²SCAN+rVV10": -36.8, "PBEsol": -32.6, "RPBE": -33.5}, "400 °C": {"r²SCAN": -20.1, "r²SCAN+rVV10": -20.2, "PBEsol": -18.1, "RPBE": -18.4}, "800 °C": {"r²SCAN": -12.4, "r²SCAN+rVV10": -12.5, "PBEsol": -11.2, "RPBE": -11.3}}, "log₁₀ of the solubility in this form, with vacancies in equilibrium": {"under He": {"100 °C": {"r²SCAN": -32.2, "r²SCAN+rVV10": -32.5, "PBEsol": -29.4, "RPBE": -29.6}, "400 °C": {"r²SCAN": -20.5, "r²SCAN+rVV10": -20.6, "PBEsol": -18.9, "RPBE": -19.1}, "800 °C": {"r²SCAN": -15.0, "r²SCAN+rVV10": -15.1, "PBEsol": -14.0, "RPBE": -14.1}}}, "in r²SCAN": {"form": "The guest is on a site of Al, 0.0 Å from its centre.", "guest's nearest atoms' distances, Å": {"Al": [2.83, 2.83, 2.83, 2.83, 2.83, 2.83, 2.83, 2.83, 2.83, 2.83, 2.83, 2.83]}, "guest's Bader charge, e": -0.1, "guest's Bader volume, Å³": 6.3, "quanta of the guest's vibrations, meV": [47, 47, 47], "relaxation volume, Å³": 2.5, "strain energy of the fixed cell, eV": 0.0, "atoms around the guest (x y z from it, Å)": "Al 2.00 0.00 2.00; Al 2.00 0.00 -2.00; Al -2.00 0.00 2.00; Al -2.00 0.00 -2.00; Al 0.00 2.00 2.00; Al 0.00 2.00 -2.00; Al 2.00 2.00 0.00; Al -2.00 2.00 0.00; Al 0.00 -2.00 2.00; Al 0.00 -2.00 -2.00; Al 2.00 -2.00 0.00; Al -2.00 -2.00 0.00"}}}, "run_times": ["a perfect crystal, relaxed in r²SCAN in VASP, 3 runs (1 atoms): 31 to 73 s each on 32 vCPUs (AMD EPYC, Intel Xeon).", "a perfect crystal, relaxed in PBEsol in VASP, 2 runs (1 atoms): 27 to 30 s each on 32 vCPUs (AMD EPYC).", "a perfect crystal, relaxed in RPBE in VASP, 2 runs (1 atoms): 27 s each on 32 vCPUs (AMD EPYC).", "a perfect crystal, relaxed in r²SCAN+rVV10 in VASP, 2 runs (1 atoms): 52 to 121 s each on 32 vCPUs (AMD EPYC, Intel Xeon).", "a reference gas, relaxed in r²SCAN in VASP, with its vibrations (1 atoms): 48 s on 16 vCPUs (AMD EPYC).", "a reference gas, relaxed in PBEsol in VASP, with its vibrations (1 atoms): 33 s on 16 vCPUs (AMD EPYC).", "a reference gas, relaxed in RPBE in VASP, with its vibrations (1 atoms): 43 s on 16 vCPUs (AMD EPYC).", "a reference gas, relaxed in r²SCAN+rVV10 in VASP, with its vibrations (1 atoms): 65 s on 16 vCPUs (AMD EPYC).", "single points in r²SCAN and r²SCAN+rVV10 in VASP, with Bader charges by critic2, and r²SCAN's levels on the fine mesh, 6 runs (107 to 109 atoms): 731 to 1,035 s each on 32 vCPUs (AMD EPYC, Intel Xeon).", "a PBEsol single point in VASP, on the coarse mesh, 6 runs (107 to 109 atoms): 194 to 238 s each on 16 vCPUs (AMD EPYC, Intel Xeon).", "a RPBE single point in VASP, on the coarse mesh, 6 runs (107 to 109 atoms): 182 to 256 s each on 16 vCPUs (AMD EPYC, Intel Xeon).", "a search for forms and paths with the learned potential PET-MAD-S 1.6, which only proposes structures (109 atoms): 287 s on 8 vCPUs (AMD EPYC).", "a search for forms and paths with the learned potential PET-OMAD-S 1.0, which only proposes structures (109 atoms): 152 s on 8 vCPUs (Intel Xeon).", "the choice of the next runs, with any further paths from the learned potential PET-MAD-S 1.6, 9 runs: 2 to 58 s each on 4 vCPUs (AMD EPYC, Intel Xeon).", "a r²SCAN single point in VASP, to screen a proposed structure, 11 runs (109 atoms): 159 to 344 s each on 16 vCPUs (AMD EPYC, Intel Xeon).", "a r²SCAN relaxation in VASP, with the guest's force constants, 4 runs (108 to 109 atoms): 533 to 1,029 s each on 32 vCPUs (AMD EPYC, Intel Xeon).", "a r²SCAN search for a saddle in VASP, with the guest's force constants and a descent to its ends, 8 runs (109 atoms): 518 to 2,167 s each on 32 vCPUs (AMD EPYC, Intel Xeon).", "a r²SCAN search for a saddle in VASP, from an elastic band, with the guest's force constants and a descent to its ends (109 atoms): 992 s on 32 vCPUs (AMD EPYC).", "PBEsol single points in VASP, with and without spin, 3 runs (108 to 109 atoms): 421 to 812 s each on 16 vCPUs (AMD EPYC).", "a search for single sites' forms with the learned potential PET-MAD-S 1.6, which only proposes structures (107 atoms): 239 s on 4 vCPUs (AMD EPYC).", "a search for single sites' forms with the learned potential PET-OMat-S 1.0, which only proposes structures (107 atoms): 134 s on 4 vCPUs (AMD EPYC).", "a r²SCAN relaxation in VASP (107 atoms): 497 s on 32 vCPUs (Intel Xeon).", "a search for the guest's forms at a vacancy with the learned potential PET-MAD-S 1.6, which only proposes structures (108 atoms): 180 s on 8 vCPUs (AMD EPYC).", "a search for the guest's forms at a vacancy with the learned potential PET-OMAD-S 1.0, which only proposes structures (108 atoms): 100 s on 8 vCPUs (AMD EPYC)."]}